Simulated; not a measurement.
{"formula": "V4MnFe", "space_group": "C2/m", "property": "magnetic ground state among collinear orders", "method": {"name": "r²SCAN", "program": "dft", "known_error": "On metals of V to Ni other than oxides and halides in our tests, it told rightly whether a magnet has a net moment or is an antiferromagnet in 82 of 96, made strong magnets' net moments 14% too large on average, and gave moments to 13 of 22 that have no magnetic order. Its competing phases and elements may have used any of our builds. Put on one zero, their energies agreed within 0.13 meV per atom in nine of ten, but about one magnetic run in fifty ended in another state."}, "notes": ["The moments are spins alone, and a site's is that within a sphere whose radius is about 0.4 of its atom's shortest bond.", "A label such as V1 counts that element's sites, in the structure's order.", "r²SCAN puts the magnetic metals Cr, Fe and Co too low in energy beside many of their compounds, so one that has been made can seem unstable, most of all where that element is among its competing phases.", "Plain r²SCAN's moments in the antiferromagnetic metals that we tested were about right where the measured ones are large, but 1 to 2 μB too high where those are about 2 μB or less. Plain r²SCAN also gives moments, small or large, to many metals that have no magnetic order."], "caution": "Some of these results are doubtful; see the notes after them.", "structure": {"cell": {"a": 9.332, "b": 2.938, "c": 5.901, "beta": 108.44}, "sites": [["V", "4i", 0.3355, 0, 0.6681], ["V", "4i", 0.3364, 0, 0.1678], ["Mn", "2a", 0, 0, 0], ["Fe", "2c", 0, 0, 0.5]], "relaxed_in": "r²SCAN", "starting_structure": "a calculated one from the Alexandria database"}, "values": {"magnetic_order": "antiferromagnetic", "kind_of_order_is_decided_in_this_method": true, "net_moment_μB_per_formula_unit": 0.0, "site_moments_μB": {"V1": [1.17, -1.17], "V2": [1.15, -1.15], "Mn": [2.11, -2.11], "Fe": [2.15, -2.15]}, "list_of_orders": [{"order": "the ground state's order (spins opposed in all of the Mn–V2 pairs at 2.54 Å and all of the V1–V1 pairs at 2.58 Å)", "energy_meV_per_magnetic_atom": -23}, {"order": "spins opposed in all of the Mn–V2 pairs at 2.54 Å and none of the V1–V1 pairs at 2.58 Å (0.7 μB on V)", "energy_meV_per_magnetic_atom": 0}]}, "ground_state": {"method": "r²SCAN", "program": "dft", "energy_above_hull_meV_per_atom": 14}, "notes_on_the_results": {"notes": ["By their coarse meshes of k-points, the list's energies can be several meV off.", "Spins are opposed in all of the Mn–V2 pairs at 2.54 Å and in all of the Fe–V2 pairs at 2.54 Å. The spins form alternating (1 0 −2) layers, 1.5 Å apart.", "This is the lowest state found from 52 collinear starts. The list's distances and energies, per V or Mn or Fe atom, are from rougher runs with fewer k-points, on one structure close to the final one. With the two compared states relaxed and with the full k-points, this state lies 15.6 meV per V or Mn or Fe atom below the state whose large Mn and Fe spins are parallel.", "In the relaxed state with parallel spins, an ion's moment is under half of its size here, so that difference isn't a coupling of the spins."]}}